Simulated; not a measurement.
{"formula": "Mg3HgPo4", "space_group": "P-43m", "property": "electric field gradients and quadrupole couplings", "method": {"name": "r²SCAN+rVV10", "program": "dft", "known_error": "In our tests on 74 crystals, 83 quadrupole couplings of various elements lay typically 10% from the measured ones, and within 25% four times in five, though small ones can be far off."}, "notes": ["The gradients are for atoms at rest. Vzz is the tensor's principal value of largest size. A coupling is the size of eQVzz/h, for the isotope's tabulated quadrupole moment Q (Stone, IAEA, INDC(NDS)-0833, 2021).", "Spin–orbit coupling is left out, which can move the gradients at and beside Hg and Po. In our tests it moved some heavy elements' by next to nothing, and Bi's in Bi₂Se₃ by over half.", "We haven't compared a gradient at Po with measurement, so the known error doesn't cover it.", "The remaining notes are on the crystal's structure and ground state.", "Nearly all the compounds of Po from which the hull is built are copies of like elements' compounds, so a missing competing phase is likelier than usual.", "Without spin–orbit coupling, the gap in r²SCAN+rVV10 of a compound of Pb, Bi or Po can be far wider than the real one, as it is in PbTe and Bi₂Te₃.", "With spin–orbit coupling a gap in r²SCAN+rVV10 is usually too narrow, so it needn't be nearer the real one than the gap without."], "structure": {"cell": {"a": 6.653}, "sites": [["Mg", "3c", 0, 0.5, 0.5], ["Hg", "1a", 0, 0, 0], ["Po", "4e", 0.2539, 0.2539, 0.2539]], "relaxed_in": "r²SCAN+rVV10", "starting_structure": "a guess, made by putting other elements into another crystal's structure, with its cell estimated from like compounds, by learned potentials and a fit to DFT's volumes"}, "values": {"sites": {"Mg": {"Vzz_1e21_V_per_m2": -0.155, "asymmetry": 0.0, "Vzz_axis": "along ⟨100⟩", "isotope": "25Mg", "quadrupole_coupling_size_MHz": 0.745, "highest_NQR_line_MHz": 0.224}, "Hg": {"Vzz_1e21_V_per_m2": 0.0}, "Po": {"Vzz_1e21_V_per_m2": 39.2, "asymmetry": 0.0}}}, "ground_state": {"method": "r²SCAN+rVV10", "program": "dft", "energy_above_hull_meV_per_atom": 21, "magnetic_order": "none"}, "notes_on_the_results": {"notes": ["Among the atoms of Mg, Vzz lies along 3 different directions."]}, "run_times": {"this_property": ["r²SCAN+rVV10 single point with electric field gradients (8 atoms, 128 k-points): 24 s on 4 vCPUs (Intel Xeon)."]}}